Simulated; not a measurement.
{"formula": "Mn2AlB2", "space_group": "P4/mbm", "property": "magnetic ground state among collinear orders", "method": {"name": "r²SCAN", "program": "dft", "known_error": "On metals of V to Ni other than oxides and halides in our tests, it told rightly whether a magnet has a net moment or is an antiferromagnet in 82 of 96, made strong magnets' net moments 14% too large on average, and gave moments to 13 of 22 that have no magnetic order. Its competing phases and elements may have used one too. Put on one zero, their energies agreed within 0.13 meV per atom in nine of ten, but about one magnetic run in fifty ended in another state."}, "notes": ["The moments are spins alone, and a site's is that within a sphere whose radius is about 0.4 of its atom's shortest bond.", "r²SCAN can give a metal moments that are too large, or that the real one lacks, and can choose the wrong order."], "caution": "Some of these results are doubtful; see the notes after them.", "values": {"magnetic_order": "antiferromagnetic", "kind_of_order_is_decided_in_this_method": true, "net_moment_μB_per_formula_unit": 0.0, "site_moments_μB": {"Mn": [1.11, -1.11]}, "list_of_orders": [{"order": "the ground state's order (spins opposed in none of the Mn–Mn pairs at 2.69 Å, all at 2.81 Å, none at 2.92 Å, all at 4.05 Å and none at 4.12 Å)", "energy_meV_per_magnetic_atom": -67}, {"order": "spins opposed in none of the Mn–Mn pairs at 2.69 Å, all at 2.81 Å and all at 4.12 Å (1.0 μB on only half of the Mn)", "energy_meV_per_magnetic_atom": -19.6}, {"order": "parallel spins (0.6 μB on Mn)", "energy_meV_per_magnetic_atom": 0}, {"order": "spins opposed in none of the Mn–Mn pairs at 2.69 Å, none at 2.81 Å, half at 2.92 Å, half at 4.05 Å and all at 4.12 Å (0.2 to 0.6 μB on Mn)", "energy_meV_per_magnetic_atom": 12.5}, {"order": "spins opposed in all of the Mn–Mn pairs at 2.69 Å, all at 2.81 Å, half at 2.92 Å, half at 4.05 Å and all at 4.12 Å", "energy_meV_per_magnetic_atom": 16.1}]}, "structure": {"cell": {"a": 5.583, "c": 2.814}, "sites": [["Mn", "4g", 0.1704, 0.6704, 0], ["Al", "2b", 0, 0, 0.5], ["B", "4h", 0.3857, 0.8857, 0.5]], "relaxed_in": "r²SCAN", "starting_structure": "a calculated one from the Alexandria database"}, "ground_state": {"method": "r²SCAN", "program": "dft", "energy_above_hull_meV_per_atom": 39}, "notes_on_the_results": {"notes": ["By their coarse meshes of k-points, the list's energies can be several meV off.", "The crystal lies 39 meV per atom above another structure of this formula, a measured one (COD 1534243) in space group Cmmm.", "Spins are parallel out to 2.69 Å, and opposed in all of the Mn–Mn pairs at 2.81 Å and in none at 2.93 Å. The spins form alternating (001) layers, 2.8 Å apart.", "This is the lowest state found from 18 collinear starts. The list's distances and energies, per Mn, are from rougher runs with fewer k-points, on the structure relaxed from parallel spins. With the two compared states relaxed and with the full k-points, this state lies 69 meV per Mn below parallel spins. The list leaves out further states, from +26 up."]}}